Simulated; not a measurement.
{"step": "Rh(CH2CHCH2)(CO)* → Rh(CO)* + CH2CHCH2*", "face": "Rh(211)", "about": "Part of a network of reactions for the thermal atomic layer deposition of Rh on itself. The slab was cut from the crystal at rev-vdW-DF2's lattice (a = 3.811 Å), and is 8.4 Å thick, with its lowest 50% of atoms held. It has (111) terraces three atoms wide, between (100) steps. In rev-vdW-DF2's tests of this slab with Cl, CO and an adatom, a finer k-mesh than the energies' moved an energy of adsorption by up to 0.02 eV (1.3%), a wider cell (where the site was the same) by 0.006 eV (0.4%), and more held layers by 0.03 eV (1.7%), where the percentages are of those energies' mean size. The clean slab has no moment in rev-vdW-DF2, but r²SCAN+rVV10 has a magnetic state that is 2 meV an atom lower, which isn't used.", "method": "Plane-wave PAW DFT in our DFT code. rev-vdW-DF2 made the structures and vibrations, from starts that learned potentials proposed, and r²SCAN+rVV10, optB88-vdW and RPBE are single points on those structures. optB88-vdW is close kin to rev-vdW-DF2, so their agreement shows little, and RPBE has no dispersion, so it binds large fragments too weakly. A star marks what is adsorbed. Each fragment is alone in its cell on a clean face, where a film that grows is crowded and rough. Energies are electronic, with no zero-point energy unless they say so. The slab is Rh72, with its lowest 36 atoms held, in a cell of 1.07 nm² by 25 Å, with a dipole correction. Its k-mesh is 2×2 shifted for structures and 3×3 for energies, which are extrapolated from a Gaussian smearing of 0.2 eV. Each energy had a search for lower electronic states. rev-vdW-DF2's also tested for a magnet, and the other methods have spin only where it found one. Wavenumbers are with the slab held still, so by the reduced mass the stretch of a bond to one of its atoms is too low, by up to about half where that atom is much the lighter. Reactants and products are each at their lowest found, and apart, from runs that aren't among those timed here. Atoms count as bonded within 1.22 times the sum of their covalent radii plus 0.1 Å, and hollows of different stacking aren't told apart.", "search": "The learned potential PET-MAD began 32 scans, and refined the lowest, which it also tried at 24 other places. Another learned potential climbed from 32 copies of the lowest tops. DFT tried 2 of the lowest paths, and a lower one may exist. Moves between sites and conformers are taken to be faster than the step. One calculator jumped between all these structures, which is the likely cause of any warning on its trajectory's energy.", "known_errors": ["Against 15 barriers of small molecules on Ru, Rh, Ir and NiAl, derived from measurements (three are those of functionals that match molecular beams, one of them RPBE), the mean absolute error was 0.41 eV (46% of the mean size) in rev-vdW-DF2, 0.50 (55%) in r²SCAN+rVV10, 0.35 (39%) in optB88-vdW and 0.16 (18%) in RPBE. On average rev-vdW-DF2 put the 7 from the gas 0.56 eV (77%) too low, the 5 splittings on the surface 0.29 eV (31%) too low and the 3 recombinations 0.28 eV (22%) too high. In rev-vdW-DF2, 29 differences between them of over 0.2 eV (0.87 on average) were 58% off, and 86% had the right sign. So rev-vdW-DF2 missed our pass mark (0.2 eV and 25%, with differences under 50% off and 85% right in sign). RPBE met it. Trends between faces are barely tested. No measured case had a halogen, a precursor or a large ligand, or was on Mo or a silicide.", "In all 26 whole reactions that were checked against tabulated enthalpies (of metal halides, carbonyls and RuO₄), all four methods put the way from the gaseous precursor to the film too far uphill, by a mean 1.6 to 1.9 eV a molecule (47% to 57% of the mean size). Their spread doesn't show this error, and how it's shared among the steps is unknown.", "A random 162 steps were searched again on PET-MAD alone, about three times as hard and from another seed. In rev-vdW-DF2 its top was over 0.1 eV lower (about 14% of a typical barrier) in 24, and that much higher in 11. Only 10 of the lower ones were converged saddles that lead to the products, and those were at most 0.5 eV lower.", "As a test of the program alone, VASP made r²SCAN+rVV10 single points on the same structures for 1099 steps of smaller fragments without spin. Its barriers differed from our DFT code's by a mean 0.004 eV (0.6% of their mean size), and by at most 0.03."], "outcome": "On the lowest proposed path DFT found no saddle, and its products relaxed straight back to the reactants. The path may rise further, so the barrier is a lower bound for it. The top is no stationary point: DFT relaxed it with its reacting coordinates held where PET-MAD's path was highest, and with springs on any other bond within the adsorbate that was about to part.", "top_above_the_reactants_eV": {"rev-vdW-DF2": 0.04, "r²SCAN+rVV10": 0.06, "optB88-vdW": 0.0, "RPBE": -0.03, "range": "0.09 eV, of values near zero (0.06 eV without RPBE)"}, "reaction_energy_eV": {"rev-vdW-DF2": -0.14, "r²SCAN+rVV10": -0.09, "optB88-vdW": -0.15, "RPBE": -0.29, "range": "0.20 eV, 119% of their mean size (0.06 eV without RPBE)", "signs": "agree"}, "rates": {"about": "By transition-state theory, at kT/h over the highest in free energy of the top and the two sides, with no tunnelling, diffusion or count of equivalent paths. Where two fragments meet, a constant is per site, and is to be multiplied by both coverages. The adsorbate's atoms vibrate harmonically on a rigid slab, with imaginary modes and those under 50 cm⁻¹ raised to that, which understates the entropy of what is loosely bound.", "°C": [200, 300, 400], "forward": {"rev-vdW-DF2_zero_point_change_to_the_top_eV": 0.01, "rev-vdW-DF2_prefactor_over_the_top_at_300_°C_per_s": "2.3e+12", "log10_rate_constant_per_s": {"rev-vdW-DF2": [11.9, 12.0, 12.1], "r²SCAN+rVV10": [11.6, 11.8, 11.9], "optB88-vdW": [12.3, 12.3, 12.3], "RPBE": [12.6, 12.6, 12.6], "range": [1.0, 0.8, 0.7], "range_without_RPBE": [0.7, 0.5, 0.4]}}, "backward": {"rev-vdW-DF2_zero_point_change_to_the_top_eV": 0.0, "rev-vdW-DF2_prefactor_over_the_top_at_300_°C_per_s": "1.6e+12", "log10_rate_constant_per_s": {"rev-vdW-DF2": [10.3, 10.6, 10.8], "r²SCAN+rVV10": [10.6, 10.8, 11.0], "optB88-vdW": [10.6, 10.9, 11.1], "RPBE": [9.5, 9.9, 10.3], "range": [1.1, 1.0, 0.8], "range_without_RPBE": [0.3, 0.3, 0.3]}}}, "in_rev-vdW-DF2": {"apart": {"Rh(CH2CHCH2)(CO)*": "Rh to 5 Rh; C to 1 Rh (×3); C to 2 Rh", "Rh(CO)*": "Rh to 5 Rh; C to 2 Rh", "CH2CHCH2*": "C to 1 Rh (×2); C to 2 Rh"}, "along_the_path": {"before": {"eV_against_the_top_on_the_structures_mesh": -0.03, "parting_Rh1–C2_Å": 2.44, "bonded": "Rh to 5 Rh; C to 1 Rh (×3); C to 2 Rh"}, "top": {"eV_against_the_top_on_the_structures_mesh": 0.0, "parting_Rh1–C2_Å": 2.92, "bonded": "Rh to 5 Rh; C to 1 Rh (×4)"}}, "at_the_top": {"bonds_to_the_slab_Å": {"Rh1–Rh(s)": [2.55, 2.56, 2.63, 2.63, 2.65], "C2–Rh(s)": [2.11], "C5–Rh(s)": [2.28], "C7–Rh(s)": [2.12], "C10–Rh(s)": [2.0]}, "own_bonds_Å": {"C2–C5": 1.45, "C5–C7": 1.42, "Rh1–C10": 2.0, "C10–O11": 1.18}, "bader_charge_e": -0.28, "bader_charges_e": {"Rh1": 0.13, "C2": -0.12, "C5": -0.07, "C7": -0.11, "C10": 0.79, "O11": -1.1}, "work_function_eV": {"clean": 5.15, "with_it": 4.89}, "d_band_centre_of_the_bonded_atoms_when_clean_eV": -1.73, "largest_move_of_a_slab_atom_Å": 0.22, "wavenumbers_cm-1": "33 39 75 98 116 127 179 202 318 369 384 391 398 415 463 658 706 885 888 924 955 971 1169 1200 1350 1398 1447 1783 2861 2993 3029 3046 3077", "structure_Å": "Rh1 0.00 0.00 0.74; C2 0.20 -2.55 2.16; H3 -0.76 -2.63 2.68; H4 0.76 -1.63 2.43; C5 1.00 -3.76 2.16; H6 0.48 -4.69 2.43; C7 2.42 -3.80 2.06; H8 2.95 -4.66 2.49; H9 2.99 -2.86 2.07; C10 1.10 1.51 1.44; O11 1.36 1.96 2.50; Rh(s) 1.14 -0.79 -1.41; Rh(s) -1.00 0.96 -1.40; Rh(s) 1.47 1.80 -0.51; Rh(s) -2.40 -0.79 0.02; Rh(s) -0.31 -2.55 0.11; Rh(s) 1.81 -4.21 0.07"}}, "notes": ["Another path has a saddle in rev-vdW-DF2, at +0.64 eV from this top.", "In RPBE the top lies below the reactants or the products, so the barrier is only the rise to the higher of those."], "run_times": ["a search for a fragment's poses with the learned potential PET-MAD (83 atoms): 1,238 s on 16 vCPUs (Intel Xeon).", "a search for a step's saddles with the learned potential PET-MAD (83 atoms): 1,212 s on 16 vCPUs (Intel Xeon).", "rev-vdW-DF2 search for a saddle and its ends in our DFT code, with the learned potential PET-MAD choosing the steps, 2 runs (83 atoms): 596 to 1,082 s each on 16 vCPUs (AMD EPYC).", "rev-vdW-DF2 relaxation of a slab in our DFT code (72 atoms): 34 s on 16 vCPUs (AMD EPYC).", "rev-vdW-DF2 single point on a slab in our DFT code, with a search for lower electronic states, 3 runs (72 to 83 atoms): 25 to 439 s each on 16 vCPUs (AMD EPYC).", "r²SCAN+rVV10 single point on a slab in our DFT code, with a search for lower electronic states, 2 runs (72 to 83 atoms): 122 to 194 s each on 16 vCPUs (AMD EPYC).", "optB88-vdW single point on a slab in our DFT code, with a search for lower electronic states, 2 runs (72 to 83 atoms): 38 to 88 s each on 16 vCPUs (AMD EPYC, Intel Xeon).", "RPBE single point on a slab in our DFT code, with a search for lower electronic states, 2 runs (72 to 83 atoms): 29 to 53 s each on 16 vCPUs (AMD EPYC).", "searches for saddles and their ends with a learned potential, and not DFT (83 atoms): 33 s on one shared H100.", "rev-vdW-DF2 force constants of an adsorbate by finite differences in our DFT code, 2 runs (83 atoms): 614 to 2,044 s each on 16 vCPUs (AMD EPYC, Intel Xeon)."]}